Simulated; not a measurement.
{"formula": "Cs2HgSn3Se8", "space_group": "P2_12_12_1", "property": "formation and cohesive energy", "units": {"formation energy": "eV per atom", "cohesive energy": "eV per atom"}, "notes": ["The measured volume is a single paper's, mostly at room temperature, and other papers' can differ from it by 1 or 2%.", "These energies are for 0 K, without zero-point motion, and without spin–orbit coupling unless their method names it.", "The starting structure is a measured one from the Crystallography Open Database, with 56 atoms in the primitive cell.", "A method without structure_from relaxed the crystal itself. Its time sums all of its runs on this crystal, with any search of magnetic orders. A method with structure_from starts from that ground state, whose runs its time leaves out, and so does one with relaxed_again_from, which then relaxes the crystal by its own method. Runs on elements and free atoms, which many crystals share, are mostly left out too. Machines differ, so like runs' times can differ severalfold. K-points are counted before symmetry."], "caution": "Some of these results are doubtful; see the notes after them.", "calculated": {"the local density approximation": [{"method": "LDA", "program": "our DFT code", "notes": ["Its PAW files were made for PBE, and in tests two programs' LDA formation energies typically differed by 0.01 eV per atom, and by 0.02 in oxides."], "values": {"formation energy": -0.573}, "volume_above_measured_percent": -7.6, "vCPU_hours": 3.4, "longest_run": "Our DFT code, LDA single point with band energies (56 atoms, 16 k-points, bands at 81 k-points): 4.3 min on 16 vCPUs (AMD EPYC)"}], "GGAs": [{"method": "AM05", "program": "VASP 6.6.1", "values": {"formation energy": -0.609}, "volume_above_measured_percent": 10.3}, {"method": "BLYP", "program": "our DFT code", "caution": "Some of these results are doubtful; see the notes after them.", "values": {"formation energy": -0.597}, "volume_above_measured_percent": 33.1, "vCPU_hours": 3.4, "longest_run": "Our DFT code, BLYP single point with band energies (56 atoms, 4 k-points, bands at 69 k-points): 4.1 min on 16 vCPUs (AMD EPYC)"}, {"method": "PBE", "program": "VASP 6.6.1", "values": {"formation energy": -0.616}, "volume_above_measured_percent": 13.8, "notes_on_the_results": {"notes": ["Its formation energy is from bcc Cs (space group Im-3m), simple cubic Hg (space group Pm-3m, not its usual form), grey Sn (space group Fd-3m) and trigonal Se (space group P3_121)."]}}, {"method": "PBE", "program": "our DFT code", "values": {"formation energy": -0.616}, "volume_above_measured_percent": 13.9, "vCPU_hours": 3.5, "longest_run": "Our DFT code, PBE single point with band energies (56 atoms, 6 k-points, bands at 69 k-points): 3.7 min on 16 vCPUs (AMD EPYC)"}, {"method": "PBEsol", "program": "our DFT code", "values": {"formation energy": -0.584}, "volume_above_measured_percent": -1.1, "vCPU_hours": 3.5, "longest_run": "Our DFT code, PBEsol single point with band energies (56 atoms, 12 k-points, bands at 39 k-points): 3.5 min on 16 vCPUs (Intel Xeon)"}, {"method": "PBEsol", "program": "VASP 6.6.1", "values": {"formation energy": -0.582}, "volume_above_measured_percent": -0.8}, {"method": "revPBE", "program": "our DFT code", "caution": "Some of these results are doubtful; see the notes after them.", "values": {"formation energy": -0.597}, "volume_above_measured_percent": 31.3, "vCPU_hours": 3.9, "longest_run": "Our DFT code, revPBE single point with band energies (56 atoms, 4 k-points, bands at 69 k-points): 6.5 min on 16 vCPUs (Intel Xeon)"}, {"method": "RPBE", "program": "our DFT code", "caution": "Some of these results are doubtful; see the notes after them.", "values": {"formation energy": -0.592}, "volume_above_measured_percent": 32.9, "vCPU_hours": 3.5, "longest_run": "Our DFT code, RPBE single point with band energies (56 atoms, 4 k-points, bands at 69 k-points): 4.0 min on 16 vCPUs (AMD EPYC)", "notes_on_the_results": {"notes": ["Its formation energy is from bcc Cs (space group Im-3m), fcc Hg (space group Fm-3m, not its usual form), grey Sn (space group Fd-3m) and trigonal Se (space group P3_121)."]}}], "GGAs with dispersion forces": [{"method": "BEEF-vdW", "program": "VASP 6.6.1", "values": {"formation energy": -0.617}, "volume_above_measured_percent": 15.2, "notes_on_the_results": {"notes": ["Its formation energy is from bcc Cs (space group Im-3m), fcc Hg (space group Fm-3m, not its usual form; BEEF-vdW hardly binds mercury, so this is a much expanded insulator, and not the metal), grey Sn (space group Fd-3m) and trigonal Se (space group P3_121)."]}}, {"method": "optB86b-vdW", "program": "VASP 6.6.1", "values": {"formation energy": -0.6}, "volume_above_measured_percent": 0.1}, {"method": "optB88-vdW", "program": "VASP 6.6.1", "values": {"formation energy": -0.612}, "volume_above_measured_percent": 2.2}, {"method": "PBE+D3", "program": "our DFT code", "values": {"formation energy": -0.587}, "volume_above_measured_percent": -0.4, "vCPU_hours": 2.9, "longest_run": "Our DFT code, PBE+D3 single point (56 atoms, 6 k-points, spin-polarised): 2.4 min on 16 vCPUs (Intel Xeon)"}, {"method": "rev-vdW-DF2", "program": "VASP 6.6.1", "values": {"formation energy": -0.591}, "volume_above_measured_percent": 0.8}, {"method": "revPBE+D3", "program": "our DFT code", "values": {"formation energy": -0.56}, "volume_above_measured_percent": -1.6, "vCPU_hours": 2.8, "longest_run": "Our DFT code, revPBE+D3 single point with band energies (56 atoms, 12 k-points, bands at 40 k-points): 2.7 min on 16 vCPUs (AMD EPYC)"}, {"method": "rVV10", "program": "VASP 6.6.1", "values": {"formation energy": -0.577}, "volume_above_measured_percent": 2.9}, {"method": "vdW-DF-cx", "program": "VASP 6.6.1", "values": {"formation energy": -0.586}, "volume_above_measured_percent": -1.8}, {"method": "vdW-DF2", "program": "VASP 6.6.1", "values": {"formation energy": -0.578}, "volume_above_measured_percent": 14.6, "notes_on_the_results": {"notes": ["Its formation energy is from bcc Cs (space group Im-3m), fcc Hg (space group Fm-3m, not its usual form), grey Sn (space group Fd-3m) and trigonal Se (space group P3_121)."]}}, {"method": "vdW-DF3-opt2", "program": "VASP 6.6.1", "values": {"formation energy": -0.584}, "volume_above_measured_percent": -0.7}], "meta-GGAs": [{"method": "LAK", "program": "VASP 6.6.1", "values": {"formation energy": -0.66}, "volume_above_measured_percent": 9.7, "notes_on_the_results": {"notes": ["Its formation energy is from bcc Cs (space group Im-3m), fcc Hg (space group Fm-3m, not its usual form), grey Sn (space group Fd-3m) and trigonal Se (space group P3_121)."]}}, {"method": "MS2", "program": "VASP 6.6.1", "values": {"formation energy": -0.643}, "volume_above_measured_percent": 6.4}, {"method": "r²SCAN", "program": "our DFT code", "values": {"formation energy": -0.727, "cohesive energy": 3.0}, "volume_above_measured_percent": 6.6, "vCPU_hours": 2.1, "longest_run": "Our DFT code, r²SCAN single point with band energies (56 atoms, 6 k-points, bands at 28 k-points): 1.9 min on 16 vCPUs (AMD EPYC)"}, {"method": "r²SCAN", "program": "VASP 6.6.1", "values": {"formation energy": -0.726, "cohesive energy": 2.99}, "volume_above_measured_percent": 6.4}, {"method": "r²SCAN", "program": "ABINIT 10.8.3", "values": {"formation energy": -0.724}, "volume_above_measured_percent": 6.6}, {"method": "r²SCAN+D3", "program": "our DFT code", "values": {"formation energy": -0.723}, "volume_above_measured_percent": 1.6, "vCPU_hours": 2.2, "longest_run": "Our DFT code, r²SCAN+D3 single point with band energies (56 atoms, 6 k-points, bands at 28 k-points): 2.9 min on 16 vCPUs (AMD EPYC)"}, {"method": "r²SCAN+D4", "program": "our DFT code", "values": {"formation energy": -0.714}, "volume_above_measured_percent": 2.9, "vCPU_hours": 2.3, "longest_run": "Our DFT code, r²SCAN+D4 relaxation (56 atoms, 6 k-points, 7 steps): 2.2 min on 16 vCPUs (AMD EPYC)"}, {"method": "r²SCAN+rVV10", "program": "our DFT code", "values": {"formation energy": -0.721, "cohesive energy": 3.17}, "volume_above_measured_percent": 0.5, "vCPU_hours": 2.7, "longest_run": "Our DFT code, r²SCAN+rVV10 single point (56 atoms, 6 k-points, spin-polarised): 2.9 min on 16 vCPUs (Intel Xeon)"}, {"method": "r²SCAN+rVV10, corrected for spin–orbit coupling", "program": "our DFT code", "structure_from": "r²SCAN+rVV10", "spin_orbit_shift_from": {"formation energy": "r²SCAN+rVV10+SOC in our DFT code"}, "values": {"formation energy": -0.722}, "vCPU_hours": 1.3, "longest_run": "Our DFT code, r²SCAN+rVV10+SOC single point with band energies (56 atoms, 4 k-points, bands at 10 k-points): 4.7 min on 16 vCPUs (AMD EPYC)"}, {"method": "r²SCAN, corrected for spin–orbit coupling", "program": "our DFT code", "structure_from": "r²SCAN", "spin_orbit_shift_from": {"formation energy": "r²SCAN+SOC in our DFT code"}, "values": {"formation energy": -0.728}, "vCPU_hours": 3.2, "longest_run": "Our DFT code, r²SCAN+SOC single point with band energies (56 atoms, 4 k-points, bands at 14 k-points): 12 min on 16 vCPUs (Intel Xeon)"}], "hybrid functionals": [{"method": "B3LYP", "program": "our DFT code", "caution": "Some of these results are doubtful; see the notes after them.", "values": {"formation energy": -0.688}, "volume_above_measured_percent": 26.5, "vCPU_hours": 7.9, "longest_run": "Our DFT code, B3LYP relaxation (56 atoms, 2 k-points, 17 steps): 4.9 min on 32 vCPUs (AMD EPYC)"}, {"method": "HSE06", "program": "our DFT code", "values": {"formation energy": -0.704}, "volume_above_measured_percent": 11.7, "vCPU_hours": 13, "longest_run": "Our DFT code, HSE06 single point with band energies (56 atoms, 4 k-points, bands at 2 k-points): 6.6 min on 32 vCPUs (AMD EPYC)"}, {"method": "HSE06+D3", "program": "our DFT code", "values": {"formation energy": -0.714}, "volume_above_measured_percent": -4.3, "vCPU_hours": 7.1, "longest_run": "Our DFT code, r²SCAN+rVV10 relaxation (56 atoms, 32 k-points, 8 steps): 3.9 min on 16 vCPUs (AMD EPYC)"}, {"method": "HSEsol", "program": "our DFT code", "values": {"formation energy": -0.696}, "volume_above_measured_percent": 1.4, "vCPU_hours": 355, "longest_run": "Our DFT code, HSEsol single point with band energies, unfinished (56 atoms, 4 k-points, bands at 3 k-points): 10 h on 32 vCPUs (AMD EPYC)"}, {"method": "PBE0", "program": "our DFT code", "values": {"formation energy": -0.715}, "volume_above_measured_percent": 11.3, "vCPU_hours": 11, "longest_run": "Our DFT code, r²SCAN relaxation (56 atoms, 24 k-points, 7 steps): 6.0 min on 16 vCPUs (Intel Xeon)"}, {"method": "r²SCAN0", "program": "our DFT code", "values": {"formation energy": -0.779}, "volume_above_measured_percent": 6.0, "vCPU_hours": 10, "longest_run": "Our DFT code, r²SCAN0 single point with band energies (56 atoms, 4 k-points, bands at 3 k-points): 7.1 min on 32 vCPUs (Intel Xeon)"}, {"method": "r²SCANh", "program": "our DFT code", "values": {"formation energy": -0.749}, "volume_above_measured_percent": 6.4, "vCPU_hours": 9.0, "longest_run": "Our DFT code, r²SCANh single point with band energies (56 atoms, 4 k-points, bands at 3 k-points): 4.2 min on 32 vCPUs (AMD EPYC)"}, {"method": "HSE06, corrected for spin–orbit coupling", "program": "our DFT code", "structure_from": "HSE06", "spin_orbit_shift_from": {"formation energy": "r²SCAN+SOC in our DFT code"}, "values": {"formation energy": -0.705}, "vCPU_hours": 25, "longest_run": "Our DFT code, HSE06+SOC single point with band energies (56 atoms, 4 k-points, bands at 2 k-points): 43 min on 32 vCPUs (AMD EPYC)"}]}, "without_a_value": [{"methods": ["HSE06 in VASP"], "why": "It gave no result. The cell is over our size limit for HSE06 in VASP, which counts its volume, electrons and k-points."}, {"methods": ["SCAN in VASP"], "why": "It gave no result. It was stopped before it finished."}, {"methods": ["revTPSS in VASP"], "why": "Our set-up doesn't run it."}, {"methods": ["r²SCAN-L in VASP"], "why": "Our set-up doesn't run it."}, {"methods": ["OFR2 in VASP"], "why": "Our set-up doesn't run it."}], "notes_on_the_results": {"notes_on_several_methods": [{"methods": ["BLYP", "revPBE", "RPBE", "B3LYP"], "note": "Its relaxation moved far from the starting structure, so its bonding may differ from the real crystal's."}]}}